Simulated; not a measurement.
{"formula": "Y2Ag2Au", "space_group": "I4/mmm", "property": "plasma frequency and Fermi velocity", "method": {"name": "r²SCAN", "program": "The DFT code and BoltzTraP2 26.3.1", "known_error": "In our tests on 28 metals, its plasma frequencies missed the measured ones by 13% in the median and were mostly too high, most of all in the magnets Fe and FeSn, at 1.7 and 2.6 times the measured."}, "notes": ["BoltzTraP2 interpolated the bands from 180 irreducible k-points. The sums over the Fermi surface are at 300 K, without spin–orbit coupling. The plasma frequency is Drude's, unscreened. All electrons are taken to have one mean free path λ, which isn't calculated. Correlations that make electrons heavier are left out."], "structure": {"cell": {"a": 3.642, "c": 16.557}, "sites": [["Y", "4e", 0, 0, 0.3951], ["Ag", "4e", 0, 0, 0.2092], ["Au", "2a", 0, 0, 0]], "relaxed_in": "r²SCAN", "starting_structure": "a calculated one from the Alexandria database"}, "values": {"plasma_frequency_eV": 4.54, "rms_fermi_velocity_1e5_m_per_s": 5.65, "resistivity_times_mean_free_path_1e-16_ohm_m2": 14.3, "lowest_plasma_frequency_eV": 4.2, "highest_plasma_frequency_eV": 4.71, "resistivity_times_mean_free_path_along_best_axis_1e-16_ohm_m2": 13.2, "resistivity_times_mean_free_path_along_worst_axis_1e-16_ohm_m2": 17.3}, "ground_state": {"method": "r²SCAN", "program": "dft", "energy_above_hull_meV_per_atom": 35, "magnetic_order": "none"}, "notes_on_the_results": {"notes": ["The plasma frequency is 4.71 eV in the ab plane and 4.20 along c, with a root mean square of 4.54. On their own k-mesh, these sums have 0.54 states per eV and atom at the Fermi level.", "The resistivity times λ is 13.2 × 10⁻¹⁶ Ω m² in the ab plane and 17.3 along c, with a harmonic mean of 14.3."]}, "run_times": {"this_property": ["r²SCAN single point with band energies, 3 runs (5 atoms, 512 k-points): from 11 s (bands at 72 k-points) to 26 s (bands at 320 k-points) on 4 vCPUs (AMD EPYC), summing to 55 s.", "BoltzTraP2, band interpolation and Boltzmann transport, 2 runs (5 atoms, 3 bands): 8 s (180 irreducible k-points) and 9 s (72 irreducible k-points) on 4 vCPUs (AMD EPYC).", "Together these used 4.8 vCPU-minutes."]}}